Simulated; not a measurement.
{"formula": "SiO2", "space_group": "Cc", "property": "piezoelectric response", "method": {"name": "r²SCAN, from the Berry phases and stresses of strained cells, the Born charges and the vibrations at Γ, at 0 K", "program": "dft", "known_error": "In our tests of r²SCAN on three crystals like wurtzite, d₃₃ was 2 to 20% from the measured one, and a soft crystal's coefficients, or those whose electrons' and atoms' parts largely cancel, can be much further off."}, "notes": ["The coefficients are the independent ones of one domain, in Voigt's notation, with x along a and y in the plane of a and b. e is for a held strain, and d for a free crystal.", "The remaining notes are on the crystal's structure and ground state.", "The gap in r²SCAN is typically 20 to 30% too narrow, by our tests."], "caution": "Some of these results are doubtful; see the notes after them.", "structure": {"cell": {"a": 5.053, "b": 8.613, "c": 8.282, "beta": 91.94}, "sites": [["Si", "4a", 0, 0.1262, 0], ["Si", "4a", 0.0026, 0.2096, 0.6257], ["O", "4a", 0.2995, 0.1562, 0.0661], ["O", "4a", 0.301, 0.2705, 0.6041], ["O", "4a", 0.4402, 0.4433, 0.0183], ["O", "4a", 0.4624, 0.328, 0.313]], "relaxed_in": "r²SCAN", "starting_structure": "a calculated one from the Materials Project"}, "values": {"largest_longitudinal_e_C_per_m2": 0.13, "largest_longitudinal_d_pC_per_N": null, "largest_shear_d_pC_per_N": null, "size_of_hydrostatic_d_pC_per_N": null, "largest_longitudinal_g_mV_m_per_N": null, "largest_thickness_coupling_k2_percent": 0.9, "largest_shear_thickness_coupling_k2_percent": 1.7, "largest_clamped_film_e31f_C_per_m2": 0.16, "largest_harvesting_figure_GPa": 0.7, "e_C_per_m2": {"e11": 0.1, "e12": -0.13, "e13": -0.03, "e15": 0.07, "e24": -0.06, "e26": -0.13, "e31": -0.01, "e32": 0.05, "e33": 0.0, "e35": -0.05}, "d_pC_per_N": null, "elastic_constants_GPa": {"C11": 62.2, "C12": 8.7, "C13": 17.8, "C22": 64.0, "C23": -15.3, "C33": 63.7, "C44": 26.6, "C55": 35.3, "C66": 15.7, "C15": -1.8, "C25": -23.1, "C35": -1.6, "C46": 8.0}}, "ground_state": {"method": "r²SCAN", "program": "dft", "energy_above_hull_meV_per_atom": 8, "magnetic_order": "none"}, "notes_on_the_results": {"notes": ["The longitudinal e is largest in size along (x, y, z) = (0.50, 0.86, 0.10), at −0.13 C/m². Of that, +0.13 comes from the electrons with the atoms held, and −0.26 from the atoms' shifts.", "A plate's most nearly longitudinal thickness vibration has a coupling k² of up to 0.9%, with the plate's normal along (x, y, z) = (0.59, 0.79, 0.17). Along it, the static permittivity with the cell held is 3.8, and the stiffness against stretching is 51 GPa. A shear thickness vibration's k² is up to 1.7%, with the normal along b. Its motion is along (x, y, z) = (0.88, 0.00, −0.48), with an e of 0.08 C/m² in size and a stiffness at zero field of 11.5 GPa. The static permittivity along that normal is 3.8.", "In a film that its substrate holds in the plane, the transverse coefficient e₃₁,f, which is the charge on its faces for a stretch in the plane, is up to 0.16 C/m² in size, with the film's normal along (x, y, z) = (0.44, 0.90, 0.00). With that normal, e₃₁,f is +0.16 C/m² for a stretch along (x, y, z) = (0.89, −0.44, 0.10), against −0.02 for one across that. Of the +0.16, −0.17 comes from the electrons with the atoms held, and +0.33 from the atoms' shifts. The harvesting figure e₃₁,f²/ε is up to 0.7 GPa, with the normal along (x, y, z) = (0.45, 0.89, −0.06), where the film's relative permittivity is 3.8.", "The strain coefficients d are too unsure to count one by one, since together they would change by more than a quarter with C₁₁, C₂₂, … C₆₆ each 1 GPa stiffer and the vibrations stiffer by their likely error. Most of that change comes from the vibrations, the lowest of which is at 44 cm⁻¹. So stiffened, the largest longitudinal d would be 2.3 pC/N, a plate's largest voltage coefficient g would be 68.0 mV m/N and the largest shear coefficient would be 4.7 pC/N. The hydrostatic coefficient is too unsure to count as a result, since a small error in the forces would change it by more than a quarter.", "Those oversensitive figures came out as follows: the largest longitudinal d 3.8 pC/N, a plate's largest g 109.6 mV m/N, the largest shear coefficient 8.3 pC/N and the hydrostatic coefficient 2.0 pC/N.", "The remaining notes are on the crystal's structure and ground state.", "The crystal lies 8 meV per atom above another structure of this formula, a measured one (COD 9005017) in space group P3_221."]}, "run_times": {"this_property": ["r²SCAN DFPT Γ-point phonons, permittivity and Born charges with their ground state (12 atoms, 48 k-points, further k-points of its own for the field's response): 19 s on 16 vCPUs (AMD EPYC).", "r²SCAN single point with Berry-phase polarisation, 9 runs (12 atoms, 75 k-points): 17 to 35 s each on 4 vCPUs (AMD EPYC), summing to 3.9 min.", "Together these used 20 vCPU-minutes."]}}